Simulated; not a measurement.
{"material": "amorphous Ta₀.₆P₀.₄O₂.₅ on Si", "family": "amorphous insulators on silicon, germanium and other cubic channels", "design": {"channel": "Si", "host": "Ta", "guest": "P", "share": 0.4, "nitrogen": 0}, "what": "one periodic stack of amorphous Ta₀.₆P₀.₄O₂.₅ and Si(001), with two interfaces", "formula": "Ta19O96P13Si88", "method": "A stack is periodic, with two abrupt interfaces on Si(001), and has no native oxide, interlayer, hydrogen or fixed charge. The insulator has just enough extra anions to take the electrons of the faces' cut bonds. The insulator was melted and quenched between the faces by the learned potential PET-MAD, with every mass set to 25 u, under restraints that keep the channel whole, its back bonds free of anions, the anions apart and the film unpolarised. Then r²SCAN relaxed it for up to about eight steps at one k-point, with the channel's inner planes held, and lined up the two sides by the potentials at their atoms. The insulator's edges are medians over 6 cells of the glass alone, which PET-MAD quenched and r²SCAN relaxed. They are from PBE0 with 1/ε∞ of exact exchange, in one snapshot of PET-MAD's zero-point and 300 K vibrations. The channel's edges are HSE06's at r²SCAN's lattice, with the valence edge raised as spin–orbit coupling raises r²SCAN's. The code is our DFT code, but for the channel's lattice and spin–orbit shift and the glass's ε∞, which are VASP's.", "check_against_measurements": {"summary": "This method failed its check, against internal photoemission from one group on 12 channels and photoemission from seven groups on silicon. Between channels, a change in the insulator's conduction edge over the channel's valence edge was 0.68 eV off (root mean square), where 0.5 was allowed and predicting no change gives 0.70. A change of insulator was 0.69 eV off for electrons, against 0.64, and 0.87 for holes, against 0.92. Without silica, both were about twice as far off as predicting no change. Against internal photoemission, the conduction edges of insulators other than silica lay 0.5 eV too low on silicon, on average, and 0.5 eV too high on germanium. Barriers for holes were 0.7 eV too high on average, and Al₂O₃'s and HfO₂'s on silicon 0.9 to 2.3 eV too high. Nine of the alloy channels weren't compared, SiGe among them. The channel's gap, which the barrier for electrons subtracts, is unchecked, as are the density, the permittivity and the bonds.", "properties": {}}, "caveats": ["The potential feels no long-range field, and it sets where the ions near the interface end up, and so the interface's dipole. Melting eight pairs again in r²SCAN moved their mean barriers by up to 0.7 eV, and the standard errors leave that out.", "A stack has a gap if r²SCAN gives it over 0.3 eV at its one k-point. The others are averaged in, and the mean is unsound if they are the majority.", "By our own rule, a cell is partly crystallised if its cations' strongest Bragg peak is over half a perfect crystal's. Glassy ones have 0.15 to 0.4 of it, and some lie between.", "The hybrid's gaps of these glasses can miss those of real films by about 2 eV either way. Silica's is 9.9 eV against a measured 8.9 (Afanas'ev and Stesmans, 2000)."], "against_photoemission": "This very pair wasn't compared. In the check's Ta₂O₅ on Si, the barrier for holes is 0.53 eV above one group's measured value. This design may miss by another amount.", "this_stack": {"electron_barrier_ev": 0.347, "hole_barrier_ev": 4.84, "r2scan_gap_at_one_k_point_ev": 0.488}, "mean_of_all_stacks": {"electron_barrier_ev": 1.195, "hole_barrier_ev": 3.993, "percent_with_a_gap": 60.0}, "partly_crystallised": false, "strongest_bragg_peak_of_the_cations": 0.24, "mean_atom_of_the_channel_faces": {"bonds_to_insulator_anions": 2.125, "bonds_to_insulator_cations": 0.0, "bonds_along_the_face": 0.0, "share_with_under_four_bonds": 0.0}, "largest_force_left_ev_angstrom": 0.055, "quench_ps": 14.1, "structure_from_learned_potential": {"lattice_angstrom": [[10.88, 0.0, 0.0], [0.0, 10.88, 0.0], [0.0, 0.0, 31.714]], "sites_fractional": [["Si", 0.9784, 0.9821, 0.4307], ["Si", 0.2719, 0.2818, 0.425], ["Si", 0.9581, 0.4518, 0.4335], ["Si", 0.2599, 0.7529, 0.4237], ["Si", 0.4657, 0.9672, 0.4253], ["Si", 0.7391, 0.2474, 0.429], ["Si", 0.4735, 0.4857, 0.4238], ["Si", 0.777, 0.7723, 0.4341], ["Si", 0.1145, 0.3737, 0.3864], ["Si", 0.3715, 0.1254, 0.3858], ["Si", 0.115, 0.8708, 0.387], ["Si", 0.3649, 0.6166, 0.3807], ["Si", 0.6153, 0.3693, 0.385], ["Si", 0.8659, 0.1185, 0.3874], ["Si", 0.6271, 0.8682, 0.3891], ["Si", 0.8732, 0.6194, 0.3914], ["Si", 0.9945, 0.2434, 0.3439], ["Si", 0.2434, 0.998, 0.344], ["Si", 0.9946, 0.7427, 0.3445], ["Si", 0.2384, 0.4934, 0.3412], ["Si", 0.4964, 0.2454, 0.3419], ["Si", 0.745, 0.995, 0.3438], ["Si", 0.5003, 0.7469, 0.3436], ["Si", 0.7469, 0.4993, 0.345], ["Si", 0.125, 0.125, 0.3002], ["Si", 0.375, 0.375, 0.3002], ["Si", 0.125, 0.625, 0.3002], ["Si", 0.375, 0.875, 0.3002], ["Si", 0.625, 0.125, 0.3002], ["Si", 0.875, 0.375, 0.3002], ["Si", 0.625, 0.625, 0.3002], ["Si", 0.875, 0.875, 0.3002], ["Si", 0.0, 0.0, 0.2573], ["Si", 0.25, 0.25, 0.2573], ["Si", 0.0, 0.5, 0.2573], ["Si", 0.25, 0.75, 0.2573], ["Si", 0.5, 0.0, 0.2573], ["Si", 0.75, 0.25, 0.2573], ["Si", 0.5, 0.5, 0.2573], ["Si", 0.75, 0.75, 0.2573], ["Si", 0.125, 0.375, 0.2144], ["Si", 0.375, 0.125, 0.2144], ["Si", 0.125, 0.875, 0.2144], ["Si", 0.375, 0.625, 0.2144], ["Si", 0.625, 0.375, 0.2144], ["Si", 0.875, 0.125, 0.2144], ["Si", 0.625, 0.875, 0.2144], ["Si", 0.875, 0.625, 0.2144], ["Si", 0.0, 0.25, 0.1715], ["Si", 0.25, 0.0, 0.1715], ["Si", 0.0, 0.75, 0.1715], ["Si", 0.25, 0.5, 0.1715], ["Si", 0.5, 0.25, 0.1715], ["Si", 0.75, 0.0, 0.1715], ["Si", 0.5, 0.75, 0.1715], ["Si", 0.75, 0.5, 0.1715], ["Si", 0.125, 0.125, 0.1286], ["Si", 0.375, 0.375, 0.1286], ["Si", 0.125, 0.625, 0.1286], ["Si", 0.375, 0.875, 0.1286], ["Si", 0.625, 0.125, 0.1286], ["Si", 0.875, 0.375, 0.1286], ["Si", 0.625, 0.625, 0.1286], ["Si", 0.875, 0.875, 0.1286], ["Si", 0.0, 0.005, 0.0858], ["Si", 0.2444, 0.2542, 0.0857], ["Si", 0.0029, 0.4986, 0.0835], ["Si", 0.2533, 0.7498, 0.0839], ["Si", 0.5072, 0.9962, 0.0857], ["Si", 0.7557, 0.2452, 0.0847], ["Si", 0.5008, 0.5031, 0.0867], ["Si", 0.7512, 0.7486, 0.0849], ["Si", 0.1277, 0.3747, 0.0369], ["Si", 0.3855, 0.1352, 0.049], ["Si", 0.1304, 0.8848, 0.0433], ["Si", 0.3881, 0.63, 0.0404], ["Si", 0.6336, 0.3834, 0.0464], ["Si", 0.8947, 0.1376, 0.0404], ["Si", 0.6386, 0.8824, 0.0398], ["Si", 0.8695, 0.6178, 0.0415], ["Si", 0.9848, 0.3205, 0.98], ["Si", 0.2659, 0.0202, 0.0054], ["Si", 0.9828, 0.7686, 0.0063], ["Si", 0.2949, 0.4752, 0.9992], ["Si", 0.4956, 0.2733, 0.0068], ["Si", 0.7975, 0.9865, 0.999], ["Si", 0.5444, 0.7286, 0.9979], ["Si", 0.7393, 0.4932, 0.9941], ["P", 0.6907, 0.3836, 0.9034], ["P", 0.4585, 0.4814, 0.5701], ["O", 0.9164, 0.3229, 0.6002], ["O", 0.4015, 0.54, 0.6092], ["O", 0.6239, 0.6836, 0.8016], ["O", 0.8067, 0.5184, 0.5327], ["O", 0.5015, 0.7863, 0.9487], ["O", 0.2554, 0.7559, 0.6574], ["O", 0.6452, 0.6242, 0.99], ["O", 0.0493, 0.0559, 0.4703], ["Ta", 0.1893, 0.3682, 0.6863], ["Ta", 0.6511, 0.1431, 0.9212], ["O", 0.1048, 0.1511, 0.6214], ["O", 0.0113, 0.1928, 0.9461], ["O", 0.5373, 0.5891, 0.5481], ["O", 0.5852, 0.0985, 0.6597], ["Ta", 0.1056, 0.5776, 0.9291], ["O", 0.08, 0.9577, 0.9392], ["O", 0.2591, 0.9753, 0.672], ["O", 0.0429, 0.676, 0.8277], ["O", 0.3707, 0.83, 0.7193], ["P", 0.191, 0.7697, 0.5141], ["O", 0.2581, 0.5361, 0.9534], ["O", 0.3071, 0.6688, 0.784], ["O", 0.7043, 0.532, 0.7053], ["O", 0.9345, 0.592, 0.6931], ["O", 0.6882, 0.9162, 0.806], ["Ta", 0.6243, 0.2487, 0.527], ["O", 0.4768, 0.8582, 0.7903], ["O", 0.3102, 0.2349, 0.6723], ["O", 0.7983, 0.2749, 0.5336], ["Ta", 0.3907, 0.0183, 0.5272], ["O", 0.9468, 0.6498, 0.8998], ["O", 0.5168, 0.0729, 0.812], ["O", 0.7959, 0.2268, 0.6806], ["O", 0.3403, 0.9028, 0.902], ["O", 0.7823, 0.2748, 0.91], ["P", 0.5906, 0.8087, 0.8204], ["O", 0.1979, 0.8803, 0.8246], ["O", 0.574, 0.3073, 0.8949], ["O", 0.5073, 0.9239, 0.5576], ["Ta", 0.9376, 0.2152, 0.6426], ["O", 0.4712, 0.9959, 0.4753], ["O", 0.4623, 0.179, 0.522], ["O", 0.9949, 0.461, 0.4827], ["O", 0.1998, 0.2282, 0.4667], ["O", 0.2928, 0.8695, 0.5189], ["O", 0.5724, 0.2884, 0.7199], ["O", 0.2138, 0.09, 0.5266], ["Ta", 0.9289, 0.3898, 0.5355], ["O", 0.9307, 0.4829, 0.8224], ["O", 0.0582, 0.6863, 0.9719], ["O", 0.6209, 0.4014, 0.496], ["Ta", 0.2125, 0.529, 0.5847], ["O", 0.8838, 0.8679, 0.9867], ["O", 0.5268, 0.0078, 0.9229], ["O", 0.0319, 0.2334, 0.5202], ["O", 0.1449, 0.4928, 0.7924], ["O", 0.5746, 0.2032, 0.9697], ["P", 0.064, 0.5302, 0.8284], ["P", 0.1107, 0.0965, 0.9353], ["O", 0.7774, 0.9931, 0.7081], ["O", 0.7304, 0.7102, 0.4783], ["P", 0.9457, 0.7328, 0.8619], ["O", 0.3726, 0.3831, 0.4414], ["O", 0.687, 0.465, 0.9423], ["O", 0.3412, 0.4513, 0.5441], ["Ta", 0.8308, 0.9014, 0.6623], ["O", 0.1282, 0.7844, 0.7346], ["O", 0.3218, 0.0086, 0.771], ["O", 0.1202, 0.4964, 0.8703], ["O", 0.1027, 0.6178, 0.6247], ["O", 0.8939, 0.045, 0.635], ["O", 0.5312, 0.0268, 0.7355], ["O", 0.0336, 0.4304, 0.9473], ["O", 0.3693, 0.939, 0.9782], ["O", 0.2209, 0.6759, 0.5497], ["O", 0.7604, 0.0462, 0.9521], ["Ta", 0.2536, 0.8234, 0.7699], ["P", 0.4372, 0.9078, 0.9366], ["O", 0.3949, 0.3682, 0.9863], ["O", 0.7045, 0.8918, 0.6209], ["Ta", 0.3107, 0.5017, 0.7602], ["P", 0.81, 0.6264, 0.7132], ["Ta", 0.7671, 0.5594, 0.8149], ["O", 0.2093, 0.4055, 0.6294], ["O", 0.8438, 0.3538, 0.4383], ["Ta", 0.0918, 0.6849, 0.6773], ["O", 0.3639, 0.8589, 0.4252], ["O", 0.4534, 0.4429, 0.7861], ["P", 0.3431, 0.855, 0.6729], ["O", 0.5604, 0.8153, 0.8648], ["O", 0.3791, 0.0803, 0.5947], ["O", 0.7687, 0.7486, 0.6941], ["O", 0.1746, 0.7333, 0.8993], ["O", 0.5403, 0.579, 0.4568], ["O", 0.691, 0.4417, 0.7824], ["O", 0.0359, 0.294, 0.6865], ["Ta", 0.6553, 0.5682, 0.5047], ["O", 0.7192, 0.4717, 0.8661], ["O", 0.159, 0.0976, 0.8898], ["O", 0.1828, 0.5398, 0.7054], ["Ta", 0.5701, 0.4471, 0.7381], ["Ta", 0.6695, 0.1372, 0.7082], ["O", 0.2132, 0.1201, 0.9692], ["P", 0.6659, 0.0601, 0.8145], ["Ta", 0.5714, 0.9994, 0.6073], ["O", 0.2295, 0.7004, 0.4713], ["Ta", 0.1664, 0.8933, 0.8835], ["O", 0.8316, 0.6324, 0.7609], ["O", 0.8474, 0.3709, 0.9891], ["O", 0.8208, 0.7218, 0.8411], ["O", 0.6958, 0.091, 0.8594], ["O", 0.4536, 0.8797, 0.6458], ["O", 0.2606, 0.3437, 0.7412], ["P", 0.4586, 0.9976, 0.7741], ["O", 0.8742, 0.8828, 0.4458], ["O", 0.0646, 0.8145, 0.5124], ["O", 0.9852, 0.865, 0.8673], ["O", 0.0803, 0.4566, 0.5591], ["P", 0.121, 0.1512, 0.4977], ["O", 0.9862, 0.8207, 0.6626], ["O", 0.7187, 0.1318, 0.7785], ["O", 0.6722, 0.1849, 0.4701], ["Ta", 0.2627, 0.114, 0.6362], ["O", 0.5453, 0.3709, 0.5734], ["O", 0.6429, 0.1231, 0.5756], ["O", 0.4311, 0.53, 0.7148]]}, "structure_after_r2scan": {"lattice_angstrom": [[10.88, 0.0, 0.0], [0.0, 10.88, 0.0], [0.0, 0.0, 31.714]], "sites_fractional": [["Si", 0.9809, 0.9806, 0.4299], ["Si", 0.2745, 0.2801, 0.4244], ["Si", 0.9627, 0.4501, 0.4323], ["Si", 0.2605, 0.7541, 0.4233], ["Si", 0.4677, 0.9654, 0.4243], ["Si", 0.7443, 0.2483, 0.4279], ["Si", 0.4749, 0.4827, 0.4235], ["Si", 0.7801, 0.7734, 0.434], ["Si", 0.1169, 0.372, 0.3859], ["Si", 0.3732, 0.1238, 0.3857], ["Si", 0.1163, 0.8705, 0.3865], ["Si", 0.3665, 0.6166, 0.3813], ["Si", 0.6177, 0.3689, 0.385], ["Si", 0.869, 0.1178, 0.3873], ["Si", 0.6294, 0.8674, 0.3891], ["Si", 0.8753, 0.6189, 0.3921], ["Si", 0.9953, 0.2432, 0.3434], ["Si", 0.2443, 0.9981, 0.3436], ["Si", 0.995, 0.7424, 0.3442], ["Si", 0.24, 0.4944, 0.3411], ["Si", 0.4972, 0.2458, 0.3418], ["Si", 0.746, 0.9953, 0.3435], ["Si", 0.5006, 0.7472, 0.3434], ["Si", 0.7481, 0.4996, 0.3449], ["Si", 0.125, 0.125, 0.3002], ["Si", 0.375, 0.375, 0.3002], ["Si", 0.125, 0.625, 0.3002], ["Si", 0.375, 0.875, 0.3002], ["Si", 0.625, 0.125, 0.3002], ["Si", 0.875, 0.375, 0.3002], ["Si", 0.625, 0.625, 0.3002], ["Si", 0.875, 0.875, 0.3002], ["Si", 0.0, 0.0, 0.2573], ["Si", 0.25, 0.25, 0.2573], ["Si", 0.0, 0.5, 0.2573], ["Si", 0.25, 0.75, 0.2573], ["Si", 0.5, 0.0, 0.2573], ["Si", 0.75, 0.25, 0.2573], ["Si", 0.5, 0.5, 0.2573], ["Si", 0.75, 0.75, 0.2573], ["Si", 0.125, 0.375, 0.2144], ["Si", 0.375, 0.125, 0.2144], ["Si", 0.125, 0.875, 0.2144], ["Si", 0.375, 0.625, 0.2144], ["Si", 0.625, 0.375, 0.2144], ["Si", 0.875, 0.125, 0.2144], ["Si", 0.625, 0.875, 0.2144], ["Si", 0.875, 0.625, 0.2144], ["Si", 0.0, 0.25, 0.1715], ["Si", 0.25, 0.0, 0.1715], ["Si", 0.0, 0.75, 0.1715], ["Si", 0.25, 0.5, 0.1715], ["Si", 0.5, 0.25, 0.1715], ["Si", 0.75, 0.0, 0.1715], ["Si", 0.5, 0.75, 0.1715], ["Si", 0.75, 0.5, 0.1715], ["Si", 0.125, 0.125, 0.1286], ["Si", 0.375, 0.375, 0.1286], ["Si", 0.125, 0.625, 0.1286], ["Si", 0.375, 0.875, 0.1286], ["Si", 0.625, 0.125, 0.1286], ["Si", 0.875, 0.375, 0.1286], ["Si", 0.625, 0.625, 0.1286], ["Si", 0.875, 0.875, 0.1286], ["Si", 0.9996, 0.0065, 0.0854], ["Si", 0.2429, 0.2559, 0.0863], ["Si", 0.0028, 0.4997, 0.0839], ["Si", 0.2528, 0.7507, 0.0843], ["Si", 0.506, 0.997, 0.0863], ["Si", 0.7553, 0.2457, 0.0849], ["Si", 0.4993, 0.5043, 0.0869], ["Si", 0.7491, 0.7504, 0.0855], ["Si", 0.1301, 0.3794, 0.0376], ["Si", 0.3838, 0.1362, 0.05], ["Si", 0.1303, 0.8845, 0.0433], ["Si", 0.3871, 0.6331, 0.0405], ["Si", 0.6324, 0.3841, 0.047], ["Si", 0.8956, 0.1427, 0.0389], ["Si", 0.6361, 0.885, 0.0401], ["Si", 0.8691, 0.6202, 0.0428], ["Si", 0.9825, 0.3132, 0.9854], ["Si", 0.2672, 0.0189, 0.0067], ["Si", 0.9804, 0.7706, 0.0075], ["Si", 0.2941, 0.4785, 0.0005], ["Si", 0.492, 0.2753, 0.0084], ["Si", 0.7957, 0.9875, 0.001], ["Si", 0.5448, 0.7296, 0.9996], ["Si", 0.7412, 0.4958, 0.9962], ["P", 0.6962, 0.3879, 0.905], ["P", 0.4677, 0.4785, 0.5703], ["O", 0.9211, 0.3242, 0.5998], ["O", 0.4081, 0.5366, 0.6091], ["O", 0.6274, 0.6889, 0.8021], ["O", 0.8137, 0.5142, 0.5295], ["O", 0.5042, 0.7867, 0.9498], ["O", 0.2582, 0.7598, 0.657], ["O", 0.6456, 0.6258, 0.9913], ["O", 0.0552, 0.0523, 0.4698], ["Ta", 0.194, 0.3687, 0.6856], ["Ta", 0.6504, 0.1466, 0.9231], ["O", 0.1108, 0.1521, 0.622], ["O", 0.0148, 0.1934, 0.9468], ["O", 0.5468, 0.5863, 0.5492], ["O", 0.589, 0.101, 0.6591], ["Ta", 0.0995, 0.5731, 0.9313], ["O", 0.0814, 0.957, 0.9395], ["O", 0.2672, 0.9791, 0.6721], ["O", 0.0478, 0.6767, 0.8282], ["O", 0.3746, 0.829, 0.719], ["P", 0.1952, 0.77, 0.5142], ["O", 0.2548, 0.5375, 0.9544], ["O", 0.3125, 0.6697, 0.7835], ["O", 0.71, 0.5347, 0.7052], ["O", 0.9397, 0.5942, 0.6932], ["O", 0.6872, 0.9216, 0.8068], ["Ta", 0.6314, 0.2462, 0.5251], ["O", 0.4785, 0.8611, 0.7893], ["O", 0.3165, 0.2358, 0.6726], ["O", 0.805, 0.2733, 0.533], ["Ta", 0.3972, 0.0164, 0.5256], ["O", 0.946, 0.6515, 0.8995], ["O", 0.5152, 0.0771, 0.8104], ["O", 0.8022, 0.2276, 0.6809], ["O", 0.3421, 0.9026, 0.9038], ["O", 0.7851, 0.2776, 0.9111], ["P", 0.5907, 0.8133, 0.8205], ["O", 0.2034, 0.8777, 0.8247], ["O", 0.5767, 0.3168, 0.8974], ["O", 0.5136, 0.9227, 0.5572], ["Ta", 0.9442, 0.2178, 0.6421], ["O", 0.4793, 0.9979, 0.4746], ["O", 0.4679, 0.1776, 0.523], ["O", 0.0075, 0.4547, 0.4816], ["O", 0.2041, 0.2278, 0.467], ["O", 0.3014, 0.8645, 0.5189], ["O", 0.5807, 0.2901, 0.7201], ["O", 0.2202, 0.0857, 0.5258], ["Ta", 0.9367, 0.3866, 0.5327], ["O", 0.9334, 0.4855, 0.8213], ["O", 0.0508, 0.6849, 0.9726], ["O", 0.6234, 0.3995, 0.4968], ["Ta", 0.2205, 0.5262, 0.5829], ["O", 0.8822, 0.8698, 0.9874], ["O", 0.5289, 0.0087, 0.9234], ["O", 0.0379, 0.227, 0.5209], ["O", 0.1512, 0.4937, 0.794], ["O", 0.5703, 0.2054, 0.9705], ["P", 0.0668, 0.5311, 0.8291], ["P", 0.1128, 0.0966, 0.9361], ["O", 0.7816, 0.9939, 0.7077], ["O", 0.7303, 0.713, 0.4784], ["P", 0.9497, 0.7354, 0.8618], ["O", 0.3743, 0.3811, 0.4419], ["O", 0.6993, 0.4732, 0.9428], ["O", 0.3501, 0.4495, 0.5439], ["Ta", 0.8351, 0.9023, 0.6614], ["O", 0.1316, 0.7835, 0.7341], ["O", 0.3225, 0.0098, 0.7696], ["O", 0.1171, 0.495, 0.8715], ["O", 0.1107, 0.6145, 0.6247], ["O", 0.8999, 0.0471, 0.636], ["O", 0.533, 0.0286, 0.7342], ["O", 0.0291, 0.429, 0.9507], ["O", 0.3738, 0.9407, 0.9796], ["O", 0.2257, 0.6734, 0.5493], ["O", 0.7584, 0.05, 0.9537], ["Ta", 0.2562, 0.8242, 0.7702], ["P", 0.4404, 0.9084, 0.938], ["O", 0.3926, 0.3701, 0.9874], ["O", 0.71, 0.8908, 0.6204], ["Ta", 0.3139, 0.5026, 0.7597], ["P", 0.8156, 0.6292, 0.7134], ["Ta", 0.7701, 0.5629, 0.8159], ["O", 0.2159, 0.4041, 0.6288], ["O", 0.8474, 0.3535, 0.4406], ["Ta", 0.0964, 0.6868, 0.6761], ["O", 0.3647, 0.8587, 0.429], ["O", 0.4563, 0.4436, 0.785], ["P", 0.3482, 0.857, 0.6728], ["O", 0.5567, 0.8192, 0.8646], ["O", 0.3872, 0.0779, 0.5951], ["O", 0.7743, 0.7516, 0.6946], ["O", 0.1723, 0.7348, 0.9013], ["O", 0.5414, 0.5743, 0.4577], ["O", 0.6905, 0.4489, 0.7827], ["O", 0.039, 0.298, 0.6869], ["Ta", 0.6591, 0.5685, 0.5036], ["O", 0.7246, 0.4754, 0.8667], ["O", 0.1639, 0.0967, 0.8911], ["O", 0.1877, 0.5407, 0.7047], ["Ta", 0.5751, 0.4498, 0.737], ["Ta", 0.6749, 0.1379, 0.7073], ["O", 0.2141, 0.1182, 0.9706], ["P", 0.6641, 0.066, 0.8143], ["Ta", 0.5769, 0.9992, 0.6062], ["O", 0.2252, 0.7012, 0.4711], ["Ta", 0.1698, 0.8933, 0.8848], ["O", 0.8359, 0.6345, 0.7611], ["O", 0.8456, 0.3719, 0.9921], ["O", 0.8255, 0.7255, 0.8399], ["O", 0.6917, 0.0997, 0.8589], ["O", 0.4599, 0.878, 0.6459], ["O", 0.2623, 0.345, 0.7412], ["P", 0.4594, 0.0002, 0.7725], ["O", 0.8777, 0.8829, 0.4474], ["O", 0.0703, 0.819, 0.5162], ["O", 0.9889, 0.8675, 0.8668], ["O", 0.0876, 0.4526, 0.5588], ["P", 0.1267, 0.1475, 0.4968], ["O", 0.9901, 0.8199, 0.6613], ["O", 0.7193, 0.1345, 0.7779], ["O", 0.6775, 0.184, 0.4694], ["Ta", 0.2701, 0.1162, 0.6357], ["O", 0.5516, 0.3672, 0.5744], ["O", 0.6501, 0.1214, 0.5756], ["O", 0.4338, 0.5307, 0.7141]]}, "definitions": "The barrier for holes is the channel's valence edge less the insulator's, and that for electrons is the insulator's conduction edge less the channel's. By our own rule, the glass's valence edge passes over one filled level for every 20 anions, which in oxides usually puts it 0.2 to 0.7 eV under the highest, and with nitrogen can put it further. Its conduction edge passes over up to as many empty levels that are spread over fewer than ten atoms.", "run_times": ["r²SCAN and HSE06 on the channel's crystal in our DFT code (8 atoms): 26 s on 16 vCPUs (Intel Xeon).", "melt, quench and vibrations of the glass with PET-MAD, 6 runs (105 atoms): 2,458 to 2,575 s each on 4 vCPUs (AMD EPYC).", "r²SCAN relaxation of the glass in our DFT code, 6 runs (105 atoms): 384 to 1,016 s each on 16 vCPUs (AMD EPYC, Intel Xeon).", "levels of the glass in our DFT code, once with HSE06 and twice with dielectric-dependent PBE0, 6 runs (105 atoms): 274 to 601 s each on 16 vCPUs (AMD EPYC, Intel Xeon).", "melt and quench of the insulator on the channel with PET-MAD, 10 runs (216 atoms): 609 to 1,135 s each on 16 vCPUs (AMD EPYC, Intel Xeon).", "r²SCAN relaxation of the stack in our DFT code, 10 runs (216 atoms): 138 to 379 s each on 16 vCPUs (AMD EPYC, Intel Xeon)."]}